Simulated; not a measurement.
{"formula": "BiSb3O9", "space_group": "P2_1/m", "property": "elastic stiffness", "method": {"name": "r²SCAN, from the stresses under strains of about 1% with the atoms relaxed, at 0 K", "program": "dft", "known_error": "In our tests of r²SCAN on semiconductors and insulators without moments, the bulk modulus was typically 6% from the measured one (167 crystals), and the shear modulus 4%, mostly too high (57)."}, "notes": ["The constants are the independent ones, in Voigt's notation, with x along a and y in the plane of a and b.", "The first three moduli are a polycrystal's, as Hill's means of Reuss's and Voigt's bounds, and they give the sound speeds and the Debye temperature. The hydrostatic bulk modulus is a single crystal's, in the limit of zero pressure. The minimum conductivity is Cahill's estimate of what vibrations alone would carry in the same solid fully disordered, at high temperature, and isn't the crystal's.", "An elastically stable crystal can still have unstable vibrations.", "The values leave out spin–orbit coupling."], "values": {"bulk_modulus_GPa": 141, "shear_modulus_GPa": 84.5, "young_modulus_GPa": 211, "poisson_ratio": 0.25, "elastically_stable": true, "elastic_constants_GPa": {"C11": 257, "C12": 67.4, "C13": 123, "C22": 326, "C23": 37.2, "C33": 240, "C44": 59.1, "C55": 111, "C66": 76.6, "C15": 7.6, "C25": 16.7, "C35": 10.8, "C46": 1.8}, "density_g_per_cm3": 7.22, "hydrostatic_bulk_modulus_GPa": 140, "bulk_modulus_bounds_GPa": [140, 142], "shear_modulus_bounds_GPa": [79.9, 89.1], "universal_anisotropy_index": 0.59, "bulk_over_shear_modulus": 1.67, "young_moduli_along_x_y_z_GPa": [187, 306, 181], "linear_compressibilities_along_x_y_z_per_TPa": [1.93, 2.39, 2.85], "longitudinal_sound_speed_km_per_s": 5.93, "transverse_sound_speed_km_per_s": 3.42, "mean_sound_speed_km_per_s": 3.8, "debye_temperature_K": 485, "minimum_lattice_thermal_conductivity_W_per_m_K": 1.3}, "structure": {"cell": {"a": 5.456, "b": 7.516, "c": 8.077, "beta": 93.85}, "sites": [["Bi", "2e", 0.0461, 0.25, 0.4316], ["Sb", "2a", 0, 0, 0], ["Sb", "4f", 0.4704, 0.0052, 0.6993], ["O", "2e", 0.1052, 0.25, 0.9909], ["O", "2e", 0.3519, 0.25, 0.6628], ["O", "2e", 0.4204, 0.25, 0.3072], ["O", "4f", 0.1514, 0.5555, 0.7826], ["O", "4f", 0.272, 0.5352, 0.4717], ["O", "4f", 0.3161, 0.5615, 0.1155]], "relaxed_in": "r²SCAN", "starting_structure": "a calculated one from the Alexandria database"}, "ground_state": {"method": "r²SCAN", "program": "dft", "energy_above_hull_meV_per_atom": 2, "magnetic_order": "none"}, "notes_on_the_results": {"notes": ["The remaining notes are on the crystal's structure and ground state.", "Without spin–orbit coupling, a wide gap in r²SCAN of an oxide of Bi is typically within about 10% of the measured edge of absorption."]}, "run_times": {"this_property": ["r²SCAN relaxation in a fixed cell for the elastic constants, 9 runs (26 atoms, 60 k-points): from 17 s (4 steps) to 31 s (6 steps) on 16 vCPUs (AMD EPYC), summing to 3.8 min."]}}